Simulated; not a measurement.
{"material": "amorphous SiO₂/largely crystalline HfO₂ with an oxide layer of 75% Rb and 25% Y", "family": "dipole layers between amorphous silica and largely crystalline hafnia", "design": {"dopant": "Rb", "codopant": "Y", "share": 25}, "added_cations_1e14_per_cm2": {"Rb": 5.44, "Y": 1.81}, "method": "Learned potentials made this structure. NEP89 quenched the two films, and PET-MAD relaxed them, and then, with every mass set to 25 u, melted the middle of the stack at 5000 K, held it at 3200 K for 4.5 ps, cooled it to 1400 K in 9 ps and then to 100 K, and relaxed it. r²SCAN at 500 eV (PAW, Γ point, dipole correction) then relaxed it for up to 12 steps, towards 0.12 eV/Å. Atoms tagged 0 stayed where the potentials put them, and those tagged 2 moved as one body. The undoped stacks' and crystalline oxides' values were calculated beforehand in the DFT code, with the same PAW files. A threshold shift is the vacuum step of a blank, which is the same stack with a layer of HfO₂, less this stack's.", "check_against_measurements": "This method missed its check: for six elements, differences between mean shifts were 0.32 V off, where 0.25 was allowed and predicting no change gives 0.44. That supports a large change's direction, and not its size. The other quantities are unchecked. No measured shift was compared for Rb. Measured with Y alone, in other stacks: −0.14 V for 0.1 nm of its oxide, and −0.22 V for 0.7 nm (Zheng et al., IEEE Transactions on Electron Devices, 2022).", "limits": "There is no silicon channel, gate metal or fixed charge, and the layer was put at the interface by hand. The potentials have no explicit long-range electrostatics. PET-MAD's energies favour large dipoles more than r²SCAN's do, so it probably exaggerates differences between layers. The slab's free faces can set its gap. The melt's height is fixed by an assumed volume for each oxide, which the added thickness mostly repeats.", "note": "This is one small glass. Its step scatters from glass to glass by 0.6 to 1.2 V, depending on the layer, so only the mean of many is a prediction. A state's shares are as the DFT code divides it among the atoms, and another division would give other shares.", "zero_of_the_shifts": "The blank only adds HfO₂ to HfO₂, which should shift nothing, yet its vacuum step lies 0.26 ± 0.05 V from that of the stack with no layer, for an unknown cause. So the zero of these shifts is unsure by about that much, and those from the blank were mostly more negative than the measured ones.", "threshold_shift_of_all_cells_V": {"mean": -1.668, "standard_error": 0.107, "cells": 122, "mean_from_the_stack_with_no_layer": -1.406}, "r2SCAN": {"vacuum_step_hafnia_less_silica_eV": -2.275, "slab_gap_eV": 2.5, "highest_filled_state_shares": {"Si": 0.05, "O": 0.94, "Hf": 0.0, "Y": 0.0, "Rb": 0.01}, "lowest_empty_state_shares": {"Si": 0.0, "O": 0.39, "Hf": 0.61, "Y": 0.0, "Rb": 0.0}, "threshold_shift_V": 0.253, "largest_force_left_eV_per_angstrom": 0.073, "dopants": {"Rb": {"effective_coordination_number": 5.31, "oxygen_bond_angstrom": 2.917, "share_of_its_oxygens_on_Si": 0.93, "share_of_its_oxygens_on_Hf": 0.11}, "Y": {"effective_coordination_number": 5.05, "oxygen_bond_angstrom": 2.238, "share_of_its_oxygens_on_Si": 0.25, "share_of_its_oxygens_on_Hf": 0.75}}, "Si_O_Si_bridges": 43, "oxygens_on_one_Si": 11, "O_O_bonds": 0}, "structure_from_the_learned_potentials": {"cell_angstrom": [10.5, 10.5, 30.0], "elements": "Si O Si O Si O Si Si O O O Si O Si O O O Si O O O O Si O Si O O O O Si O O O O O O Si Si Si Si Si O O O O O Si O O O O O O O O O Si O O O Si Si O O O Si O Si O O Si Si O O Hf Hf O O Hf O Hf O O O O Hf Hf O Hf O Hf O O Hf O O O O O Hf O Hf O O O O Hf O O O O Hf O O Hf O O Hf Hf O O Hf O Hf Hf O Hf O O O Hf O O O Hf O O O O O O Hf Hf O Y Rb Rb O Y Rb O O O Rb Rb O O Rb", "tags": "01010000111111011111110110011001001011101000011110000010000101001101001012122112212112211222111221112121111122121111221112221212122122122212122211111111111111", "positions_angstrom": [[3.743, 9.258, 7.536], [6.321, 2.702, 10.928], [0.996, 9.025, 6.694], [3.812, 2.634, 11.513], [5.669, 6.847, 7.702], [3.729, 0.395, 7.749], [1.188, 6.043, 6.375], [9.689, 3.949, 6.143], [8.151, 10.463, 13.243], [9.984, 8.962, 12.166], [7.26, 5.062, 10.671], [8.704, 1.403, 9.597], [7.922, 7.568, 11.129], [0.973, 5.951, 11.401], [6.398, 7.084, 9.127], [5.827, 7.891, 17.076], [3.908, 4.876, 13.213], [7.261, 8.665, 16.902], [0.217, 4.864, 10.25], [8.927, 0.311, 10.731], [7.874, 3.62, 12.835], [1.874, 6.587, 12.794], [3.985, 4.706, 6.496], [0.068, 1.026, 12.802], [2.758, 5.883, 13.968], [5.349, 4.508, 5.57], [6.988, 3.467, 7.404], [8.781, 2.867, 10.301], [10.0, 6.304, 12.17], [10.188, 5.199, 8.809], [9.614, 4.097, 7.77], [2.09, 4.931, 15.118], [8.946, 6.193, 9.093], [3.477, 3.138, 6.734], [1.406, 7.172, 10.339], [4.702, 2.614, 8.816], [3.449, 4.241, 11.8], [7.344, 9.22, 13.949], [4.911, 3.114, 10.326], [4.295, 1.884, 7.432], [7.673, 3.603, 11.288], [2.595, 9.152, 6.386], [4.532, 5.652, 7.746], [8.241, 4.316, 5.438], [0.747, 9.041, 8.305], [4.45, 4.693, 10.56], [8.369, 5.908, 17.285], [5.855, 9.146, 13.482], [7.336, 5.018, 16.396], [8.18, 1.117, 6.4], [0.695, 7.567, 6.027], [9.844, 1.242, 8.409], [0.072, 10.287, 6.206], [0.232, 5.026, 5.557], [1.842, 9.772, 10.756], [2.716, 5.594, 5.971], [6.854, 4.629, 6.252], [5.634, 1.477, 6.619], [7.288, 1.22, 8.81], [1.901, 4.502, 11.656], [9.772, 1.103, 6.758], [9.485, 0.038, 12.267], [5.046, 8.304, 7.199], [3.22, 8.6, 8.929], [7.474, 9.532, 15.579], [7.657, 6.458, 9.983], [6.85, 6.189, 6.762], [1.698, 8.665, 9.664], [0.929, 5.877, 7.986], [10.278, 2.436, 5.959], [9.091, 7.627, 12.287], [7.044, 1.832, 7.314], [4.15, 6.836, 18.818], [3.074, 3.063, 22.549], [5.387, 1.538, 19.015], [1.826, 6.555, 24.136], [5.929, 4.81, 24.56], [10.178, 6.669, 19.291], [3.109, 9.969, 20.457], [0.679, 4.806, 24.562], [1.826, 3.057, 24.136], [4.0, 1.376, 20.852], [8.324, 3.057, 22.55], [7.167, 9.564, 18.296], [6.94, 1.028, 20.258], [9.738, 8.305, 23.032], [7.076, 3.058, 24.136], [4.362, 8.323, 20.92], [2.945, 3.315, 20.459], [0.681, 8.306, 24.556], [4.488, 8.309, 23.031], [5.603, 10.059, 22.746], [7.538, 5.833, 18.762], [6.037, 4.201, 17.67], [1.9, 4.994, 17.957], [0.681, 1.308, 24.559], [8.323, 6.561, 22.549], [9.437, 1.21, 20.845], [1.586, 8.1, 17.451], [5.525, 8.317, 19.063], [3.122, 4.811, 24.508], [8.508, 6.656, 20.426], [0.352, 6.554, 22.746], [6.395, 3.385, 19.581], [4.237, 4.843, 20.931], [1.892, 8.209, 20.416], [8.266, 9.972, 20.227], [9.541, 8.432, 20.901], [0.354, 3.058, 22.746], [3.072, 10.057, 22.548], [9.644, 10.067, 18.704], [9.738, 4.806, 23.033], [1.68, 5.076, 20.544], [9.226, 4.71, 20.823], [0.207, 1.393, 18.673], [0.995, 2.004, 17.026], [8.373, 1.311, 24.507], [1.825, 10.056, 24.133], [0.54, 8.54, 18.961], [1.597, 0.006, 19.325], [4.531, 10.093, 18.958], [9.739, 1.308, 23.032], [5.93, 1.308, 24.561], [7.074, 6.558, 24.135], [8.153, 2.837, 20.424], [3.123, 8.308, 24.506], [3.057, 6.508, 20.477], [3.122, 1.31, 24.501], [7.07, 8.14, 20.37], [8.37, 4.809, 24.504], [4.488, 4.809, 23.032], [1.163, 2.792, 19.748], [8.374, 8.308, 24.508], [8.322, 10.059, 22.55], [0.22, 4.654, 19.002], [5.602, 3.058, 22.747], [3.073, 6.558, 22.549], [5.931, 8.311, 24.559], [3.824, 2.836, 18.708], [0.35, 10.057, 22.746], [4.454, 4.773, 16.746], [4.49, 1.308, 23.03], [7.076, 10.058, 24.137], [5.602, 6.56, 22.745], [3.094, 6.654, 16.809], [6.288, 5.925, 14.055], [4.611, 8.137, 11.353], [9.77, 5.159, 17.261], [2.623, 3.454, 16.746], [6.008, 1.729, 13.788], [8.445, 7.515, 16.956], [9.284, 2.948, 18.793], [3.524, 7.065, 14.735], [1.307, 1.884, 10.471], [10.051, 3.324, 14.343], [8.242, 7.828, 13.678], [5.954, 2.255, 17.24], [1.956, 9.446, 13.499]]}, "structure_after_r2SCAN": {"cell_angstrom": [10.5, 10.5, 30.0], "elements": "Si O Si O Si O Si Si O O O Si O Si O O O Si O O O O Si O Si O O O O Si O O O O O O Si Si Si Si Si O O O O O Si O O O O O O O O O Si O O O Si Si O O O Si O Si O O Si Si O O Hf Hf O O Hf O Hf O O O O Hf Hf O Hf O Hf O O Hf O O O O O Hf O Hf O O O O Hf O O O O Hf O O Hf O O Hf Hf O O Hf O Hf Hf O Hf O O O Hf O O O Hf O O O O O O Hf Hf O Y Rb Rb O Y Rb O O O Rb Rb O O Rb", "tags": "01010000111111011111110110011001001011101000011110000010000101001101001012122112212112211222111221112121111122121111221112221212122122122212122211111111111111", "positions_angstrom": [[3.743, 9.258, 7.536], [6.317, 2.707, 10.923], [0.996, 9.025, 6.694], [3.817, 2.632, 11.525], [5.669, 6.847, 7.702], [3.729, 0.395, 7.749], [1.188, 6.043, 6.375], [9.689, 3.949, 6.143], [8.202, 10.491, 13.207], [10.015, 8.972, 12.137], [7.245, 5.069, 10.672], [8.704, 1.412, 9.585], [7.944, 7.558, 11.136], [0.995, 5.966, 11.401], [6.398, 7.084, 9.127], [5.944, 7.973, 17.059], [3.956, 4.894, 13.185], [7.367, 8.758, 16.869], [0.232, 4.884, 10.255], [8.946, 0.319, 10.714], [7.892, 3.618, 12.817], [1.93, 6.603, 12.785], [3.985, 4.706, 6.496], [0.123, 1.04, 12.761], [2.838, 5.924, 13.949], [5.349, 4.508, 5.57], [6.988, 3.467, 7.404], [8.778, 2.88, 10.284], [10.039, 6.321, 12.199], [10.188, 5.199, 8.809], [9.614, 4.097, 7.77], [2.201, 4.985, 15.124], [8.946, 6.193, 9.093], [3.477, 3.138, 6.734], [1.426, 7.186, 10.343], [4.702, 2.614, 8.816], [3.45, 4.241, 11.794], [7.39, 9.262, 13.922], [4.903, 3.111, 10.325], [4.295, 1.884, 7.432], [7.672, 3.606, 11.271], [2.595, 9.152, 6.386], [4.532, 5.652, 7.746], [8.241, 4.316, 5.438], [0.747, 9.041, 8.305], [4.426, 4.687, 10.538], [8.518, 6.022, 17.239], [5.895, 9.197, 13.478], [7.496, 5.125, 16.342], [8.18, 1.117, 6.4], [0.695, 7.567, 6.027], [9.844, 1.242, 8.409], [0.072, 10.287, 6.206], [0.232, 5.026, 5.557], [1.832, 9.806, 10.734], [2.716, 5.594, 5.971], [6.854, 4.629, 6.252], [5.634, 1.477, 6.619], [7.288, 1.22, 8.81], [1.896, 4.494, 11.695], [9.772, 1.103, 6.758], [9.532, 0.053, 12.233], [5.046, 8.304, 7.199], [3.22, 8.6, 8.929], [7.547, 9.617, 15.54], [7.657, 6.46, 9.979], [6.85, 6.189, 6.762], [1.705, 8.68, 9.659], [0.929, 5.877, 7.986], [10.278, 2.436, 5.959], [9.123, 7.643, 12.28], [7.044, 1.832, 7.314], [4.285, 6.945, 18.803], [3.189, 3.183, 22.532], [5.53, 1.649, 18.977], [1.941, 6.675, 24.118], [6.044, 4.929, 24.542], [10.321, 6.788, 19.29], [3.247, 10.097, 20.439], [0.794, 4.926, 24.545], [1.941, 3.177, 24.118], [4.14, 1.494, 20.85], [8.439, 3.176, 22.533], [7.287, 9.668, 18.256], [7.089, 1.142, 20.215], [9.852, 8.425, 23.014], [7.191, 3.177, 24.119], [4.504, 8.448, 20.901], [3.077, 3.43, 20.432], [0.796, 8.426, 24.539], [4.603, 8.429, 23.014], [5.718, 10.179, 22.729], [7.701, 5.921, 18.72], [6.22, 4.31, 17.638], [2.057, 5.056, 17.939], [0.796, 1.428, 24.541], [8.438, 6.68, 22.532], [9.565, 1.329, 20.831], [1.756, 8.175, 17.495], [5.647, 8.433, 19.042], [3.237, 4.931, 24.49], [8.647, 6.764, 20.397], [0.467, 6.674, 22.729], [6.522, 3.498, 19.556], [4.366, 4.961, 20.915], [2.033, 8.33, 20.42], [8.402, 10.084, 20.194], [9.668, 8.554, 20.884], [0.469, 3.178, 22.728], [3.187, 10.176, 22.531], [9.774, 10.183, 18.679], [9.854, 4.925, 23.015], [1.816, 5.202, 20.508], [9.349, 4.823, 20.81], [0.342, 1.509, 18.653], [1.156, 2.082, 17.019], [8.488, 1.431, 24.49], [1.94, 10.176, 24.116], [0.688, 8.664, 18.968], [1.716, 0.12, 19.34], [4.654, 10.211, 18.936], [9.854, 1.428, 23.015], [6.045, 1.427, 24.544], [7.189, 6.678, 24.117], [8.29, 2.952, 20.398], [3.238, 8.427, 24.489], [3.19, 6.628, 20.457], [3.237, 1.429, 24.484], [7.206, 8.242, 20.331], [8.485, 4.928, 24.487], [4.603, 4.929, 23.015], [1.289, 2.908, 19.744], [8.488, 8.428, 24.49], [8.437, 10.179, 22.533], [0.366, 4.775, 18.962], [5.717, 3.178, 22.73], [3.188, 6.678, 22.532], [6.046, 8.43, 24.541], [3.936, 2.902, 18.689], [0.465, 10.176, 22.729], [4.611, 4.853, 16.747], [4.605, 1.427, 23.013], [7.191, 10.178, 24.12], [5.717, 6.68, 22.727], [3.237, 6.72, 16.782], [6.385, 5.911, 13.963], [4.642, 8.131, 11.344], [9.932, 5.297, 17.234], [2.783, 3.516, 16.715], [6.055, 1.727, 13.742], [8.568, 7.627, 16.92], [9.415, 3.063, 18.766], [3.624, 7.108, 14.696], [1.324, 1.907, 10.397], [10.166, 3.411, 14.22], [8.283, 7.864, 13.675], [6.108, 2.361, 17.219], [2.002, 9.48, 13.429]]}, "run_times": ["melt and quench of 2 cells with the learned potential PET-MAD, 64 runs (158 atoms): 3,027 to 5,849 s each on 4 vCPUs (AMD EPYC).", "r²SCAN relaxation, 123 runs (158 atoms): 144 to 1,060 s each on 16 vCPUs (AMD EPYC, Intel Xeon).", "HSE06 single point, 4 runs (158 atoms): 428 to 952 s each on 16 vCPUs (AMD EPYC, Intel Xeon)."]}